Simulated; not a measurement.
{"material": "amorphous SiO₂/largely crystalline HfO₂ with an oxide layer of 75% Pr and 25% Gd", "family": "dipole layers between amorphous silica and largely crystalline hafnia", "design": {"dopant": "Pr", "codopant": "Gd", "share": 25}, "added_cations_1e14_per_cm2": {"Gd": 1.81, "Pr": 5.44}, "method": "Learned potentials made this structure. NEP89 quenched the two films, and PET-MAD relaxed them, and then, with every mass set to 25 u, melted the middle of the stack at 5000 K, held it at 3200 K for 4.5 ps, cooled it to 1400 K in 9 ps and then to 100 K, and relaxed it. r²SCAN in VASP at 420 eV (PAW, Γ point, dipole correction) then relaxed it for up to 12 steps, towards 0.12 eV/Å. Atoms tagged 0 stayed where the potentials put them, and those tagged 2 moved as one body. A threshold shift is the vacuum step of a blank, which is the same stack with a layer of HfO₂, less this stack's. The learned potential is poor for open 4f shells, so it melted Y in place of Gd, and only the DFT relaxation tells the two apart. There Gd is trivalent, with its 4f electrons held in the core, so their levels are left out of the gap. The learned potential is poor for open 4f shells, so it melted La in place of Pr, and only the DFT relaxation tells the two apart. There Pr is trivalent, with its 4f electrons held in the core, so their levels are left out of the gap. Our DFT code has no PAW file of Eu, Gd or Yb with 4f in the core, so VASP calculated these cells. The undoped ones are our DFT code's.", "check_against_measurements": "This method missed its check: for six elements, differences between mean shifts were 0.32 V off, where 0.25 was allowed and predicting no change gives 0.44. That supports a large change's direction, and not its size. The other quantities are unchecked. Measured with Gd alone, in other stacks: about −0.35 V from a cap of unknown dose, though +0.11 V without the gate's silicon overlayer (Caraveo-Frescas et al., Applied Physics Letters, 2012). No measured shift was compared for Pr.", "limits": "There is no silicon channel, gate metal or fixed charge, and the layer was put at the interface by hand. The potentials have no explicit long-range electrostatics. PET-MAD's energies favour large dipoles more than r²SCAN's do, so it probably exaggerates differences between layers. The slab's free faces can set its gap. The melt's height is fixed by an assumed volume for each oxide, which the added thickness mostly repeats.", "note": "This is one small glass. Its step scatters from glass to glass by 0.6 to 1.2 V, depending on the layer, so only the mean of many is a prediction. A state's shares are of its weight inside VASP's PAW spheres, and another division would give other shares.", "caution": "Some of these results are doubtful; see the notes after them.", "zero_of_the_shifts": "The blank only adds HfO₂ to HfO₂, which should shift nothing, yet its vacuum step lies 0.26 ± 0.05 V from that of the stack with no layer, for an unknown cause. So the zero of these shifts is unsure by about that much, and those from the blank were mostly more negative than the measured ones.", "threshold_shift_of_all_cells_V": {"mean": -0.551, "standard_error": 0.065, "cells": 128, "mean_from_the_stack_with_no_layer": -0.287}, "r2SCAN": {"vacuum_step_hafnia_less_silica_eV": -1.845, "slab_gap_eV": 4.064, "highest_filled_state_shares": {"Si": 0.0, "O": 0.93, "Hf": 0.03, "Pr": 0.02, "Gd": 0.01}, "lowest_empty_state_shares": {"Si": 0.0, "O": 0.14, "Hf": 0.86, "Pr": 0.0, "Gd": 0.0}, "threshold_shift_V": 0.067, "largest_force_left_eV_per_angstrom": 0.253, "dopants": {"Gd": {"effective_coordination_number": 5.72, "oxygen_bond_angstrom": 2.289, "share_of_its_oxygens_on_Si": 0.33, "share_of_its_oxygens_on_Hf": 0.67}, "Pr": {"effective_coordination_number": 5.14, "oxygen_bond_angstrom": 2.398, "share_of_its_oxygens_on_Si": 0.67, "share_of_its_oxygens_on_Hf": 0.33}}, "Si_O_Si_bridges": 40, "oxygens_on_one_Si": 16, "O_O_bonds": 0}, "structure_from_the_learned_potentials": {"cell_angstrom": [10.5, 10.5, 30.0], "elements": "Si O O Si O O O O O O O O O O Si O O O O Si O Si O Si O O O Si O O Si O Si Si O O O O O Si O O Si Si Si Si Si O O O O O O Si Si O O O Si Si Si Si O O O O O O Si Si O O O O O Hf O O Hf Hf O O O Hf Hf O Hf O Hf O O Hf O O O O O O O O O O Hf Hf O Hf O Hf Hf Hf O O Hf O O O O O O O O Hf O O O O O O Hf O O Hf O Hf Hf O Hf O Hf Hf Hf O O O O O Pr O O Pr Gd O O Pr Pr Gd O Pr Pr O O O O O", "tags": "01100000110010110111111101010010011001101110101111100110110000110000011012222112121222122211122222122121112111112111221112112121122211112221212211111111111111111111", "positions_angstrom": [[5.218, 5.362, 8.251], [0.942, 6.079, 16.393], [8.403, 3.612, 9.775], [4.324, 3.213, 6.362], [1.137, 1.319, 6.177], [6.629, 0.207, 6.38], [0.399, 10.289, 8.332], [4.559, 6.758, 7.692], [1.691, 5.663, 13.552], [5.814, 3.457, 11.762], [2.836, 3.386, 5.72], [2.194, 7.564, 6.908], [5.817, 6.262, 14.964], [7.838, 1.337, 8.497], [1.044, 2.779, 9.48], [9.327, 6.1, 10.382], [4.456, 1.588, 6.49], [8.818, 9.346, 9.505], [0.517, 1.009, 12.399], [1.884, 1.878, 12.153], [5.347, 5.404, 9.873], [4.66, 9.654, 9.692], [3.91, 9.994, 11.071], [10.168, 0.799, 13.777], [0.028, 6.51, 5.759], [0.769, 8.531, 10.371], [10.154, 7.907, 7.913], [2.364, 6.526, 17.026], [5.563, 3.87, 5.486], [4.366, 4.037, 7.784], [3.943, 10.236, 12.692], [4.326, 9.26, 6.539], [7.028, 4.199, 6.187], [9.457, 4.867, 9.411], [3.468, 5.338, 17.195], [3.38, 8.829, 8.904], [7.637, 2.713, 6.396], [8.104, 9.106, 11.959], [1.623, 4.914, 18.863], [1.472, 2.885, 6.456], [3.683, 5.079, 11.896], [6.199, 9.242, 10.203], [6.994, 6.154, 13.833], [0.607, 7.782, 6.589], [2.822, 4.554, 13.221], [0.201, 0.11, 6.71], [7.709, 9.767, 10.564], [8.994, 1.877, 14.051], [1.726, 3.33, 12.856], [3.185, 9.17, 13.647], [6.114, 1.979, 15.281], [1.792, 2.91, 8.048], [9.182, 0.542, 6.399], [5.302, 4.942, 11.466], [8.601, 1.99, 9.729], [9.522, 5.233, 7.809], [7.927, 0.968, 10.888], [2.071, 2.173, 10.564], [10.381, 8.952, 9.145], [7.81, 1.194, 6.895], [5.103, 0.162, 6.932], [3.623, 8.076, 7.478], [0.499, 4.288, 9.83], [10.204, 1.862, 9.6], [5.194, 0.178, 8.54], [0.514, 9.245, 5.875], [6.644, 5.122, 7.483], [0.252, 3.848, 5.983], [9.777, 5.136, 6.222], [8.842, 8.475, 13.238], [6.221, 5.976, 12.382], [8.309, 4.967, 5.5], [0.085, 10.288, 20.699], [5.367, 8.589, 22.69], [5.368, 5.87, 22.505], [1.87, 7.124, 24.087], [1.87, 5.871, 22.505], [5.22, 10.231, 18.795], [8.894, 6.258, 20.34], [5.365, 1.869, 24.079], [6.906, 2.01, 20.537], [3.615, 0.576, 24.443], [3.725, 1.947, 20.389], [7.116, 9.707, 22.976], [0.118, 4.462, 22.993], [1.864, 3.344, 22.697], [5.553, 0.945, 16.892], [7.114, 3.016, 24.513], [8.864, 1.869, 24.081], [8.867, 3.347, 22.7], [2.021, 9.923, 18.895], [0.032, 3.735, 18.733], [1.407, 2.277, 19.204], [7.116, 8.271, 24.509], [1.86, 0.621, 22.492], [8.871, 5.875, 22.511], [8.864, 0.622, 22.492], [1.869, 8.591, 22.689], [0.19, 7.404, 20.401], [0.115, 3.016, 24.514], [5.365, 0.618, 22.491], [5.618, 4.601, 18.846], [3.617, 4.459, 22.985], [1.999, 0.785, 20.35], [0.062, 4.821, 20.848], [7.326, 3.511, 19.207], [3.619, 8.273, 24.508], [1.816, 6.147, 20.408], [5.42, 6.067, 20.31], [8.688, 0.788, 20.449], [3.649, 7.275, 20.524], [3.614, 4.801, 20.822], [5.368, 7.123, 24.088], [4.368, 2.422, 17.444], [2.056, 7.376, 18.502], [8.857, 10.239, 18.753], [7.114, 0.574, 24.448], [3.62, 5.828, 24.46], [4.066, 10.303, 16.155], [7.09, 7.26, 20.44], [8.775, 4.923, 18.781], [3.618, 9.707, 22.972], [7.169, 4.766, 20.9], [3.798, 4.044, 14.358], [7.118, 5.828, 24.466], [3.089, 7.785, 16.25], [8.868, 8.594, 22.698], [3.664, 9.902, 20.854], [7.098, 8.776, 18.819], [5.368, 3.343, 22.694], [0.125, 5.828, 24.469], [1.864, 1.869, 24.08], [10.158, 3.188, 16.856], [5.312, 0.803, 20.477], [3.685, 8.669, 19.112], [5.388, 7.598, 18.614], [0.119, 9.709, 22.974], [0.112, 0.574, 24.449], [8.87, 7.126, 24.094], [0.048, 8.911, 18.836], [7.117, 4.461, 22.991], [0.21, 9.484, 16.968], [3.615, 3.017, 24.509], [0.122, 8.272, 24.507], [7.09, 9.918, 20.718], [6.862, 9.649, 16.863], [10.371, 4.775, 14.951], [9.223, 2.469, 19.62], [8.841, 7.708, 18.693], [9.175, 0.959, 16.625], [3.399, 3.622, 18.921], [8.091, 5.044, 14.22], [3.181, 1.184, 12.799], [0.817, 6.595, 11.449], [5.27, 8.561, 15.123], [2.039, 9.687, 15.617], [9.419, 9.822, 13.996], [6.718, 1.897, 13.109], [5.217, 4.243, 16.045], [9.991, 7.387, 13.107], [5.47, 10.335, 13.231], [7.576, 7.729, 14.001], [7.178, 2.102, 17.758], [0.685, 0.863, 15.03]]}, "structure_after_r2SCAN": {"cell_angstrom": [10.5, 10.5, 30.0], "elements": "Si O O Si O O O O O O O O O O Si O O O O Si O Si O Si O O O Si O O Si O Si Si O O O O O Si O O Si Si Si Si Si O O O O O O Si Si O O O Si Si Si Si O O O O O O Si Si O O O O O Hf O O Hf Hf O O O Hf Hf O Hf O Hf O O Hf O O O O O O O O O O Hf Hf O Hf O Hf Hf Hf O O Hf O O O O O O O O Hf O O O O O O Hf O O Hf O Hf Hf O Hf O Hf Hf Hf O O O O O Pr O O Pr Gd O O Pr Pr Gd O Pr Pr O O O O O", "tags": "01100000110010110111111101010010011001101110101111100110110000110000011012222112121222122211122222122121112111112111221112112121122211112221212211111111111111111111", "positions_angstrom": [[5.218, 5.362, 8.251], [0.925, 6.901, 16.277], [8.38, 3.636, 9.776], [4.324, 3.213, 6.362], [1.137, 1.319, 6.177], [6.629, 0.207, 6.38], [0.399, 10.289, 8.332], [4.559, 6.758, 7.692], [1.648, 5.819, 13.537], [5.757, 3.67, 11.78], [2.836, 3.386, 5.72], [2.194, 7.564, 6.908], [5.629, 6.666, 14.899], [7.838, 1.337, 8.497], [1.028, 2.812, 9.461], [9.288, 6.115, 10.374], [4.456, 1.588, 6.49], [8.822, 9.365, 9.517], [0.404, 1.263, 12.333], [1.833, 2.039, 12.116], [5.337, 5.503, 9.862], [4.649, 9.672, 9.697], [3.876, 10.081, 11.048], [10.098, 0.896, 13.702], [0.028, 6.51, 5.759], [0.763, 8.505, 10.372], [10.154, 7.907, 7.913], [2.384, 7.059, 16.957], [5.563, 3.87, 5.486], [4.366, 4.037, 7.784], [3.861, 10.353, 12.657], [4.326, 9.26, 6.539], [7.028, 4.199, 6.187], [9.423, 4.883, 9.402], [3.358, 5.764, 16.993], [3.38, 8.829, 8.904], [7.637, 2.713, 6.396], [8.158, 9.206, 11.974], [1.468, 5.522, 18.734], [1.472, 2.885, 6.456], [3.647, 5.334, 11.88], [6.19, 9.292, 10.249], [6.858, 6.454, 13.848], [0.607, 7.782, 6.589], [2.804, 4.728, 13.193], [0.201, 0.11, 6.71], [7.711, 9.815, 10.569], [8.7, 1.67, 13.988], [1.76, 3.528, 12.717], [3.13, 9.323, 13.659], [6.017, 2.361, 15.176], [1.792, 2.91, 8.048], [9.182, 0.542, 6.399], [5.27, 5.153, 11.472], [8.586, 2.016, 9.719], [9.522, 5.233, 7.809], [7.897, 1.018, 10.886], [2.074, 2.22, 10.524], [10.381, 8.952, 9.145], [7.81, 1.194, 6.895], [5.103, 0.162, 6.932], [3.623, 8.076, 7.478], [0.482, 4.327, 9.822], [10.187, 1.9, 9.555], [5.194, 0.178, 8.54], [0.514, 9.245, 5.875], [6.644, 5.122, 7.483], [0.252, 3.848, 5.983], [9.777, 5.136, 6.222], [8.904, 8.54, 13.221], [6.186, 6.222, 12.358], [8.309, 4.967, 5.5], [-0.088, 10.958, 20.586], [5.225, 9.283, 22.555], [5.227, 6.564, 22.371], [1.729, 7.819, 23.953], [1.728, 6.565, 22.371], [5.122, 10.793, 18.725], [8.778, 6.892, 20.209], [5.223, 2.563, 23.944], [6.725, 2.643, 20.322], [3.474, 1.27, 24.309], [3.533, 2.568, 20.322], [6.974, 10.401, 22.841], [-0.024, 5.156, 22.858], [1.723, 4.038, 22.562], [5.43, 1.388, 16.788], [6.972, 3.711, 24.378], [8.722, 2.564, 23.947], [8.725, 4.042, 22.566], [1.864, 10.446, 18.842], [-0.098, 4.343, 18.638], [1.24, 2.845, 19.055], [6.974, 8.965, 24.375], [1.719, 1.315, 22.358], [8.729, 6.57, 22.377], [8.722, 1.316, 22.358], [1.727, 9.286, 22.554], [0.089, 8.039, 20.224], [-0.027, 3.71, 24.38], [5.224, 1.313, 22.357], [5.502, 5.237, 18.721], [3.475, 5.153, 22.851], [1.846, 1.383, 20.222], [-0.068, 5.48, 20.732], [7.199, 4.16, 19.044], [3.477, 8.967, 24.374], [1.711, 6.773, 20.272], [5.303, 6.705, 20.191], [8.507, 1.46, 20.333], [3.546, 7.936, 20.5], [3.479, 5.459, 20.688], [5.226, 7.817, 23.954], [4.367, 2.884, 17.472], [2.122, 7.852, 18.448], [8.648, 10.902, 18.65], [6.972, 1.269, 24.314], [3.479, 6.522, 24.326], [3.936, 10.834, 16.068], [6.977, 7.9, 20.357], [8.668, 5.565, 18.656], [3.476, 10.402, 22.837], [7.046, 5.417, 20.771], [3.792, 4.229, 14.312], [6.976, 6.522, 24.331], [3.202, 8.334, 16.316], [8.726, 9.288, 22.563], [3.526, 10.559, 20.744], [6.944, 9.39, 18.78], [5.226, 4.038, 22.559], [-0.017, 6.523, 24.334], [1.722, 2.563, 23.946], [10.072, 3.841, 16.741], [5.129, 1.456, 20.348], [3.566, 9.252, 19.033], [5.268, 8.175, 18.576], [-0.023, 10.404, 22.839], [-0.029, 1.269, 24.314], [8.728, 7.82, 23.959], [-0.182, 9.606, 18.775], [6.975, 5.156, 22.856], [0.054, 10.121, 16.934], [3.473, 3.711, 24.375], [-0.02, 8.966, 24.373], [6.939, 10.584, 20.645], [6.699, 10.131, 16.797], [10.237, 5.571, 14.946], [9.077, 3.141, 19.56], [8.686, 8.349, 18.614], [9.093, 1.659, 16.486], [3.27, 4.211, 18.781], [7.844, 5.299, 14.378], [3.08, 1.284, 12.793], [0.795, 6.538, 11.374], [5.208, 8.95, 15.155], [1.924, 10.094, 15.545], [9.801, 9.768, 13.858], [6.562, 2.007, 13.018], [5.233, 4.595, 15.952], [9.873, 7.268, 13.088], [5.391, 10.486, 13.204], [7.586, 7.969, 14.05], [7.127, 2.837, 17.546], [0.561, 1.304, 14.936]]}, "notes_on_the_results": {"known_limit": "Where our DFT code holds a lanthanide's 4f shell in the core, it uses pslibrary's PAW files with an added f projector. That projector was set by agreement with VASP, so a repeat in VASP isn't wholly independent. "}, "run_times": ["melt and quench of 2 cells with the learned potential PET-MAD, 64 runs (164 atoms): 1,934 to 5,823 s each on 4 vCPUs (AMD EPYC, Intel Xeon).", "r²SCAN relaxation in VASP, 128 runs (164 atoms): 898 to 4,539 s each on 16 vCPUs (AMD EPYC, Intel Xeon).", "HSE06 single point in VASP, 4 runs (164 atoms): 1,324 to 2,390 s each on 16 vCPUs (AMD EPYC, Intel Xeon)."]}